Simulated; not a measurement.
{"step": "CH2CH* → CH2* + CH*", "face": "Mo(111)", "about": "Part of a network of reactions for the thermal atomic layer deposition of Mo on itself. The slab was cut from the crystal at rev-vdW-DF2's lattice (a = 3.149 Å), and is 9.7 Å thick, with its lowest 50% of atoms held. In rev-vdW-DF2 its surface energy is 8% above that of the lowest face that was tried, (110). In rev-vdW-DF2's tests of this slab with Cl, CO and an adatom, a finer k-mesh than the energies' moved an energy of adsorption by up to 0.03 eV (1.5%), a wider cell (where the site was the same) by 0.010 eV (0.6%), and more held layers by 0.06 eV (3.7%), where the percentages are of those energies' mean size.", "method": "Plane-wave PAW DFT in our DFT code. rev-vdW-DF2 made the structures and vibrations, from starts that learned potentials proposed, and r²SCAN+rVV10, optB88-vdW and RPBE are single points on those structures. optB88-vdW is close kin to rev-vdW-DF2, so their agreement shows little, and RPBE has no dispersion, so it binds large fragments too weakly. A star marks what is adsorbed. Each fragment is alone in its cell on a clean face, where a film that grows is crowded and rough. Energies are electronic, with no zero-point energy unless they say so. The slab is Mo84, with its lowest 42 atoms held, in a cell of 1.20 nm² by 25 Å, with a dipole correction. Its k-mesh is 2×2 shifted for structures and 3×3 shifted for energies, which are extrapolated from a Gaussian smearing of 0.2 eV. Each energy had a search for lower electronic states. rev-vdW-DF2's also tested for a magnet, and the other methods have spin only where it found one. Wavenumbers are with the slab held still, so by the reduced mass the stretch of a bond to one of its atoms is too low, by up to about half where that atom is much the lighter. Reactants and products are each at their lowest found, and apart, from runs that aren't among those timed here. Atoms count as bonded within 1.22 times the sum of their covalent radii plus 0.1 Å, and hollows of different stacking aren't told apart.", "search": "The learned potential PET-MAD began 18 scans and 40 guesses with the bonds half made, and refined the lowest, which it also tried at 24 other places. Another learned potential climbed from 32 copies of the lowest tops. DFT tried 1 of the lowest paths, and a lower one may exist. Moves between sites and conformers are taken to be faster than the step. One calculator jumped between all these structures, which is the likely cause of any warning on its trajectory's energy.", "known_errors": ["Against 15 barriers of small molecules on Ru, Rh, Ir and NiAl, derived from measurements (three are those of functionals that match molecular beams, one of them RPBE), the mean absolute error was 0.41 eV (46% of the mean size) in rev-vdW-DF2, 0.50 (55%) in r²SCAN+rVV10, 0.35 (39%) in optB88-vdW and 0.16 (18%) in RPBE. On average rev-vdW-DF2 put the 7 from the gas 0.56 eV (77%) too low, the 5 splittings on the surface 0.29 eV (31%) too low and the 3 recombinations 0.28 eV (22%) too high. In rev-vdW-DF2, 29 differences between them of over 0.2 eV (0.87 on average) were 58% off, and 86% had the right sign. So rev-vdW-DF2 missed our pass mark (0.2 eV and 25%, with differences under 50% off and 85% right in sign). RPBE met it. Trends between faces are barely tested. No measured case had a halogen, a precursor or a large ligand, or was on Mo or a silicide.", "A random 162 steps were searched again on PET-MAD alone, about three times as hard and from another seed. In rev-vdW-DF2 its top was over 0.1 eV lower (about 14% of a typical barrier) in 24, and that much higher in 11. Only 10 of the lower ones were converged saddles that lead to the products, and those were at most 0.5 eV lower.", "As a test of the program alone, VASP made r²SCAN+rVV10 single points on the same structures for 1099 steps of smaller fragments without spin. Its barriers differed from our DFT code's by a mean 0.004 eV (0.6% of their mean size), and by at most 0.03."], "outcome": "The top is a saddle that was converged on DFT's forces, with a negative curvature along its mode. DFT relaxations from its two sides gave the structures before and after it. Those could stop at 0.05 eV/Å, so either may be a shelf and no true minimum.", "top_above_the_reactants_eV": {"rev-vdW-DF2": 0.62, "r²SCAN+rVV10": 0.66, "optB88-vdW": 0.74, "RPBE": 0.85, "range": "0.23 eV, 32% of their mean size (0.12 eV without RPBE)"}, "reaction_energy_eV": {"rev-vdW-DF2": -0.22, "r²SCAN+rVV10": -0.23, "optB88-vdW": -0.16, "RPBE": -0.1, "range": "0.13 eV, 73% of their mean size (0.07 eV without RPBE)", "signs": "agree"}, "rates": {"about": "By transition-state theory, at kT/h over the highest in free energy of the top and the two sides, with no tunnelling, diffusion or count of equivalent paths. Where two fragments meet, a constant is per site, and is to be multiplied by both coverages. The adsorbate's atoms vibrate harmonically on a rigid slab, with imaginary modes and those under 50 cm⁻¹ raised to that, which understates the entropy of what is loosely bound.", "°C": [200, 300, 400], "forward": {"rev-vdW-DF2_zero_point_change_to_the_top_eV": -0.12, "rev-vdW-DF2_prefactor_over_the_top_at_300_°C_per_s": "7.3e+12", "log10_rate_constant_per_s": {"rev-vdW-DF2": [7.5, 8.5, 9.2], "r²SCAN+rVV10": [7.0, 8.1, 8.9], "optB88-vdW": [6.2, 7.4, 8.3], "RPBE": [5.0, 6.5, 7.5], "range": [2.5, 2.0, 1.7], "range_without_RPBE": [1.3, 1.1, 0.9]}}, "backward": {"rev-vdW-DF2_zero_point_change_to_the_top_eV": 0.0, "rev-vdW-DF2_prefactor_over_the_top_at_300_°C_per_s": "2.9e+12", "log10_rate_constant_per_s": {"rev-vdW-DF2": [3.5, 5.1, 6.2], "r²SCAN+rVV10": [3.0, 4.7, 5.8], "optB88-vdW": [2.8, 4.5, 5.6], "RPBE": [2.4, 4.1, 5.3], "range": [1.1, 1.0, 0.9], "range_without_RPBE": [0.7, 0.6, 0.6]}}}, "in_rev-vdW-DF2": {"apart": {"CH2CH*": "C to 2 Mo (×2); H to 1 Mo", "CH2*": "C to 3 Mo", "CH*": "C to 4 Mo"}, "along_the_path": {"before": {"eV_against_the_top_on_the_structures_mesh": -0.41, "parting_C1–C3_Å": 1.54, "bonded": "C to 4 Mo; H to 1 Mo (×2); C to 3 Mo"}, "top": {"eV_against_the_top_on_the_structures_mesh": 0.0, "parting_C1–C3_Å": 2.02, "bonded": "C to 4 Mo; H to 1 Mo (×2); C to 3 Mo"}, "after": {"eV_against_the_top_on_the_structures_mesh": -0.67, "parting_C1–C3_Å": 2.84, "bonded": "C to 4 Mo; C to 3 Mo"}}, "at_the_top": {"bonds_to_the_slab_Å": {"C1–Mo(s)": [2.16, 2.19, 2.23, 2.27], "H2–Mo(s)": [2.16], "C3–Mo(s)": [2.21, 2.32, 2.49], "H5–Mo(s)": [2.08]}, "own_bonds_Å": {"C1–H2": 1.14, "C3–H4": 1.11, "C3–H5": 1.14}, "bader_charge_e": -1.46, "bader_charges_e": {"C1": -0.88, "H2": -0.02, "C3": -0.55, "H4": 0.03, "H5": -0.04}, "work_function_eV": {"clean": 4.27, "with_it": 4.1}, "d_band_centre_of_the_bonded_atoms_when_clean_eV": -0.16, "largest_move_of_a_slab_atom_Å": 0.17, "wavenumbers_cm-1": "409i 243 292 356 412 490 556 627 699 918 966 1367 2519 2574 2825", "structure_Å": "C1 0.00 0.00 0.53; H2 0.42 -0.49 1.47; C3 -1.89 -0.40 1.13; H4 -2.15 0.11 2.08; H5 -1.45 -1.38 1.52; Mo(s) -0.58 -0.71 -1.50; Mo(s) 1.19 1.37 -0.70; Mo(s) 1.86 -1.20 0.03; Mo(s) -1.39 1.58 0.05; Mo(s) -3.20 -0.23 -0.65; Mo(s) -2.23 -2.62 0.04"}}, "run_times": ["a search for a fragment's poses with the learned potential PET-MAD (89 atoms): 166 s on 16 vCPUs (AMD EPYC).", "a search for a step's saddles with the learned potential PET-MAD (89 atoms): 364 s on 16 vCPUs (AMD EPYC).", "rev-vdW-DF2 search for a saddle and its ends in our DFT code, with the learned potential PET-MAD choosing the steps (89 atoms): 1,020 s on 16 vCPUs (Intel Xeon).", "rev-vdW-DF2 relaxation of a slab in our DFT code (84 atoms): 71 s on 16 vCPUs (Intel Xeon).", "rev-vdW-DF2 single point on a slab in our DFT code, with a search for lower electronic states, 3 runs (84 to 89 atoms): 55 to 929 s each on 16 vCPUs (AMD EPYC, Intel Xeon).", "r²SCAN+rVV10 single point on a slab in our DFT code, with a search for lower electronic states, 2 runs (84 to 89 atoms): 183 to 337 s each on 16 vCPUs (AMD EPYC, Intel Xeon).", "optB88-vdW single point on a slab in our DFT code, with a search for lower electronic states, 2 runs (84 to 89 atoms): 76 to 81 s each on 16 vCPUs (AMD EPYC, Intel Xeon).", "RPBE single point on a slab in our DFT code, with a search for lower electronic states, 2 runs (84 to 89 atoms): 81 to 168 s each on 16 vCPUs (AMD EPYC, Intel Xeon).", "searches for saddles and their ends with a learned potential, and not DFT (89 atoms): 19 s on one shared H100.", "rev-vdW-DF2 force constants of an adsorbate by finite differences in our DFT code (89 atoms): 2,040 s on 16 vCPUs (Intel Xeon)."]}